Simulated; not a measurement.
{"formula": "Ti2MnCoRh2Ga2", "space_group": "P-4m2", "property": "relaxed structure and formation energy", "method": {"name": "r²SCAN", "program": "dft", "known_error": "On magnetic metals in our tests, it missed measured formation enthalpies by 0.08 eV per atom and volumes by 2% on average. Its competing phases and elements may have used any of our builds. Put on one zero, their energies agreed within 0.13 meV per atom in nine of ten, but about one magnetic run in fifty ended in another state."}, "notes": ["A learned potential took the relaxation's first steps, and DFT finished it. No distortion of lower symmetry was looked for, except any that an order of spins or orbitals brings, so the crystal may be unstable against one.", "The hull is built from a list of measured and predicted phases of these elements, in the same method. Most of those were relaxed by a learned potential and then loosely by DFT, which in a few left the potential's cell as it was.", "In our tests the cohesive energies of 22 transition metals missed by 0.4 eV per atom on average, and a compound carries its elements' errors in proportion.", "The states at the Fermi level are averaged over about 0.1 eV.", "A label such as Rh1 counts that element's sites, in the structure's order.", "Our list of phases has no other structure of this formula, so none was compared.", "r²SCAN puts the magnetic metals Cr, Fe and Co too low in energy beside many of their compounds, so one that has been made can seem unstable, most of all where that element is among its competing phases. In our tests, the formation energies of CoSb, Co₂P, Zr₂Co, HfCo₂, FeGe, FeSi and Cr₃Si lay about 0.1 to 0.2 eV per atom above measured ones, but those of Pt's alloys with Cr or Fe (CrPt₃, FePt, FePt₃ and Fe₃Pt) lay about as far below.", "r²SCAN can give a metal moments that are too large, or that the real one lacks, and can choose the wrong order."], "structure": {"cell": {"a": 4.247, "c": 6.115}, "sites": [["Ti", "2g", 0, 0.5, 0.2591], ["Mn", "1a", 0, 0, 0], ["Co", "1c", 0.5, 0.5, 0.5], ["Rh", "1b", 0.5, 0.5, 0], ["Rh", "1d", 0, 0, 0.5], ["Ga", "2g", 0, 0.5, 0.7431]], "relaxed_in": "r²SCAN", "before_relaxation": {"source": "a calculated one from the Open Quantum Materials Database", "space_group": "P-4m2", "cell": {"a": 4.23, "c": 5.995}, "sites": [["Ti", "2g", 0, 0.5, 0.2452], ["Mn", "1a", 0, 0, 0], ["Co", "1c", 0.5, 0.5, 0.5], ["Rh", "1b", 0.5, 0.5, 0], ["Rh", "1d", 0, 0, 0.5], ["Ga", "2g", 0, 0.5, 0.7514]]}}, "values": {"formation_energy_eV_per_atom": -0.663, "energy_above_hull_meV_per_atom": 18, "cohesive_energy_eV_per_atom": 4.9, "band_gap_eV": 0.0, "states_at_fermi_level_per_eV_per_atom": 0.35, "unenhanced_sommerfeld_coefficient_mJ_per_K2_per_mol_of_atoms": 0.83, "density_g_per_cm3": 8.35, "volume_Å3_per_atom": 13.79, "magnetic_order": "ferrimagnetic", "kind_of_order_is_decided_in_this_method": true, "net_moment_μB_per_formula_unit": 1.69, "dimensions_of_bonding": 3, "is_polar": false, "nearest_neighbours_Å": {"Ti–Co": 2.58, "Ti–Rh": 2.58, "Co–Ga": 2.59, "Rh–Ga": 2.59, "Mn–Ga": 2.64}, "neighbours": {"Ti": "2 Co at 2.58 Å, 4 Rh (2 at 2.58 and 2 at 2.65 Å), 2 Mn at 2.65 Å and 5 Ga (1 at 2.96 and 4 at 3.00 Å)", "Mn": "4 Ga at 2.64 Å, 4 Ti at 2.65 Å and 6 Rh (4 at 3.00 and 2 at 3.06 Å)", "Co": "4 Ti at 2.58 Å, 4 Ga at 2.59 Å and 6 Rh (4 at 3.00 and 2 at 3.06 Å)", "Rh1": "4 Ga at 2.64 Å, 4 Ti at 2.65 Å, 4 Mn at 3.00 Å and 2 Co at 3.06 Å", "Rh2": "4 Ti at 2.58 Å, 4 Ga at 2.59 Å, 4 Co at 3.00 Å and 2 Mn at 3.06 Å", "Ga": "2 Co at 2.59 Å, 4 Rh (2 at 2.59 and 2 at 2.64 Å), 2 Mn at 2.64 Å and 5 Ti (1 at 2.96 and 4 at 3.00 Å)"}, "lowest_mixture_of_other_formulas": [{"formula": "Rh2TiGa", "space_group": "I4/mmm", "share_of_atoms": 0.462, "formation_energy_eV_per_atom": -0.951, "structure_is_from": "OQMD"}, {"formula": "Mn2Co", "space_group": "I4/mmm", "share_of_atoms": 0.159, "formation_energy_eV_per_atom": -0.227, "structure_is_from": "our own calculations"}, {"formula": "Ti4MnGa3", "space_group": "I4/mcm", "share_of_atoms": 0.153, "formation_energy_eV_per_atom": -0.485, "structure_is_from": "our own calculations"}, {"formula": "Co2TiGa", "space_group": "Fm-3m", "share_of_atoms": 0.144, "formation_energy_eV_per_atom": -0.509, "structure_is_from": "the Materials Project"}, {"formula": "Ti8Rh7Ga15", "space_group": "Imm2", "share_of_atoms": 0.082, "formation_energy_eV_per_atom": -0.71, "structure_is_by_analogy": true}], "energy_above_that_mixture_meV_per_atom": 18}, "notes_on_the_results": {"notes": ["The formation energy is relative to ω-Ti (lower in r²SCAN than its usual form), antiferromagnetic δ-Mn (lower in r²SCAN than its usual form), ferromagnetic fcc Co (lower in r²SCAN than its usual form), fcc Rh and α-Ga."]}, "run_times": {"relaxation_and_ground_state": ["The learned potential PET-OMat, first guess at the structure, which DFT may not use (8 atoms): 12 s on 4 vCPUs (AMD EPYC).", "r²SCAN single point (8 atoms, 96 k-points, spin-polarised): 2.8 min on 4 vCPUs (AMD EPYC).", "r²SCAN relaxation, 2 runs (spin-polarised): 36 s (8 atoms, 392 k-points, 8 steps) and 42 s (16 atoms, 180 k-points, 5 steps) on 16 vCPUs (AMD EPYC).", "r²SCAN single point, 5 runs (8 atoms, spin-polarised): from 14 s (294 k-points, light settings) to 42 s (768 k-points) on 4 vCPUs (AMD EPYC), summing to 1.7 min.", "r²SCAN single point, 7 runs (spin-polarised): from 14 s (16 atoms, 144 k-points, light settings) to 42 s (16 atoms, 400 k-points) on 16 vCPUs (AMD EPYC), summing to 2.4 min.", "r²SCAN single point with band energies (8 atoms, 768 k-points, bands at 193 k-points, spin-polarised): 20 s on 16 vCPUs (AMD EPYC).", "Together these used 83 vCPU-minutes."]}}